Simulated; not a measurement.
{"formula": "La2(HPO3)3", "space_group": "Pnma", "property": "refractive index and optical absorption", "method": {"name": "r²SCAN by independent particles, moved to HSE06's gap, without excitons, local fields, phonons or spin–orbit coupling", "program": "dft", "known_error": "In our tests on 54 crystals with direct gaps over 1.2 eV, it missed the refractive index measured below the gap by 3% on average, while Abbe numbers were about a quarter too high, and absorption near the edge was often only half the measured."}, "notes": ["r²SCAN misplaces the f levels of La, so the transitions from or to them are unreliable.", "The onsets share the error of HSE06's gap. In our tests on 19 crystals other than halides to which it gave over 6 eV, HSE06 missed the measured gap, mostly an edge of absorption, by 0.65 eV on average, and was usually too narrow.", "Coordinates of k are in the reciprocal axes of the conventional cell.", "The remaining notes are on the crystal's structure and ground state.", "The gap in r²SCAN is typically 20 to 30% too narrow, by our tests."], "structure": {"cell": {"a": 8.31, "b": 14.621, "c": 7.071}, "sites": [["La", "8d", 0.1999, 0.0731, 0.1513], ["H", "4c", 0.3787, 0.25, 0.5584], ["H", "8d", 0.1075, 0.1854, 0.732], ["P", "4c", 0.4662, 0.25, 0.3882], ["P", "8d", 0.0495, 0.1023, 0.6639], ["O", "4c", 0.1468, 0.25, 0.0709], ["O", "8d", 0.0667, 0.0316, 0.8266], ["O", "8d", 0.0733, 0.6606, 0.7872], ["O", "8d", 0.1253, 0.6128, 0.3888], ["O", "8d", 0.1622, 0.0716, 0.5042]], "relaxed_in": "r²SCAN", "starting_structure": "a measured one from the Crystallography Open Database"}, "values": {"refractive_index_at_long_wavelengths": 1.69, "electronic_permittivity": 2.86, "refractive_index_at_589_nm": 1.71, "refractive_index_at_589_nm_by_polarisation": {"along a": 1.72, "along b": 1.7, "along c": 1.7}, "birefringence_at_long_wavelengths": 0.018, "birefringence_at_589_nm": 0.019, "abbe_number": 68, "onset_of_direct_absorption_at_1_per_μm_eV": 7.37, "onset_above_band_gap_eV": 0.08, "onset_of_direct_absorption_at_10_per_μm_eV": 7.58, "direct_absorption_at_589_nm_per_μm": 0, "efficiency_of_an_ideal_solar_cell_0.5_μm_thick_by_direct_absorption_percent": 0.0}, "ground_state": {"method": "r²SCAN", "program": "dft", "energy_above_hull_meV_per_atom": 38, "magnetic_order": "none"}, "notes_on_the_results": {"notes": ["Every transition is moved up by 1.92 eV, which makes the least direct gap 7.30 eV, as in HSE06. That is also its band gap, to within 0.02 eV.", "The transition across r²SCAN's least direct gap, at a point near k = (0, 0, 0.25), is forbidden or nearly so: its Kane energy 2|p|²/m is under 0.01 eV. The first transition at that point whose mean Kane energy is 1 eV or more lies 1.64 eV higher.", "The polarisations' onsets lie close together: their spread, from where one reaches 1 per μm to where all do, is 0.04 eV.", "Up to 14 eV, the mean ε₂, smoothed by 0.1 eV, has peaks of 1.1 at 7.9 eV and 4.3 at 11.5 eV."]}, "run_times": {"this_property": ["HSE06 single point with band energies (68 atoms, 8 k-points, bands at 6 k-points): 50 s on 32 vCPUs (AMD EPYC).", "r²SCAN single point with independent-particle optics (68 atoms, 24 k-points, 12-point k-mesh for the optics, 473 bands, k·p interpolation between the k-points): 75 s on 16 vCPUs (AMD EPYC).", "r²SCAN single point with independent-particle optics (68 atoms, 24 k-points, 1 k-point for the optics, 218 empty bands): 49 s on 16 vCPUs (AMD EPYC).", "Together these used 60 vCPU-minutes."]}}